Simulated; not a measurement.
{"formula": "ScHf6N8", "space_group": "Fm-3m", "property": "orbital make-up of the electronic states", "method": {"name": "r²SCAN, with Löwdin's projections of the states", "program": "our DFT code", "known_error": "In our tests on 61 crystals, our DFT code and VASP agreed within 0.05 eV on a centre and 1 point on a share nine times in ten, but another choice of orbitals often changes a share by 10 to 60% of itself, and typically moves a centre by 0.1 eV, or by 0.3 for an early metal's d and 0.7 for a metal's p."}, "notes": ["Our DFT code projects the states on free atoms' orbitals, made orthogonal by Löwdin's method, and our own script averages over energy, so counts and shares are approximate.", "A shell's centre is the mean energy of the middle 80% of its filled states, over all its element's atoms, and its marks are the means around their 10% and 90% points. Its count includes its share of the bonds, so a formally empty shell has one too.", "What a shell has below the lowest energy that is counted, as in the 2s bands of N, O and F, is left out, so its count can be short.", "Energies are from the Fermi level, and states are counted down to −12 eV. A shell may have gaps between its marks, so its centre is a mean and needn't be a level. Weight in a distant band can pull a mark far out, and the centre too.", "Densities of states are of both spins, and are converged to about 5%, except beside narrow peaks and in dips. Those at the Fermi level are averaged over about 0.1 eV, so beside a steep edge they take in its tail.", "The rest of the states lies in shells that aren't named, such as most elements' outer s, or in no orbital, as between the atoms. Most metals' empty p shells aren't projected on, so their neighbours' counts and shares take in part of that weight.", "The d shell of Sc is wide enough to take in part of the neighbours' states, so its weight in the filled states and at the Fermi level can be too high.", "These states are calculated without spin–orbit coupling, which would split Hf 5d."], "values": {"filled_shells": {"Sc 3d": {"electrons_per_atom": 1.5, "centre_eV": -4.11, "lower_mark_eV": -6.2, "upper_mark_eV": -2.6}, "Hf 5d": {"electrons_per_atom": 2.2, "centre_eV": -4.47, "lower_mark_eV": -6.8, "upper_mark_eV": -1.1}, "N 2p": {"electrons_per_atom": 4.1, "centre_eV": -4.56, "lower_mark_eV": -6.6, "upper_mark_eV": -2.5}}, "states_at_the_fermi_level_per_eV_per_atom": 0.12, "mean_states_per_eV_per_atom_in_ranges_from_the_fermi_level": {"−1.5 to 0 eV": 0.11, "−0.3 to 0 eV": 0.15, "0 to 0.3 eV": 0.13, "0 to 1.5 eV": 0.2}, "shares_at_the_fermi_level_percent": {"Hf 5d": 70, "N 2p": 24, "Sc 3d": 2, "the rest": 4}, "states_at_the_fermi_level_per_eV_per_atom_of_its_element": {"Sc 3d": 0.041, "Hf 5d": 0.2, "N 2p": 0.052}}, "structure": {"cell": {"a": 8.97}, "sites": [["Sc", "4a", 0, 0, 0], ["Hf", "24d", 0, 0.25, 0.25], ["N", "8c", 0.25, 0.25, 0.25], ["N", "24e", 0.2425, 0, 0]], "relaxed_in": "r²SCAN", "starting_structure": "a calculated one from the Alexandria database"}, "ground_state": {"method": "r²SCAN", "program": "our DFT code", "energy_above_hull_meV_per_atom": 28, "magnetic_order": "none"}, "notes_on_the_results": {"notes": ["Within 1.5 eV of the Fermi level the density of states, per eV and atom and averaged over about 0.1 eV, is highest (0.32) at the upper end of that range. Within 1.5 eV of the Fermi level it is lowest (0.077) at the lower end of that range."]}, "run_times": {"this_property": ["Our DFT code, r²SCAN single point with density of states (15 atoms, 7×7×7 k-mesh, 13×13×13 k-mesh for the density of states): 15 s on 16 vCPUs (AMD EPYC)."]}}